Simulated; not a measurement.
{"formula": "Ti5Ge4", "space_group": "Pnma", "property": "surface energy and work function", "of": {"face": "(0 0 1)", "termination": "half a plane of Ti, with 2 Ge at 0.23 Å, Ge at 0.73 Å, Ge at 1.00 Å, 2 Ti at 1.10 Å, 2 Ti at 1.18 Å, 2 Ti at 2.15 Å, 2 Ti at 2.23 Å, Ge at 2.34 Å, Ge at 2.60 Å, 2 Ge at 3.11 Å, 2 Ti at 3.36 Å and 2 Ge at 3.61 Å beneath it as cut"}, "method": {"name": "r²SCAN on a slab", "program": "dft", "known_error": "In our r²SCAN tests, work functions were 0.2 eV too low on average and up to 0.7 (37 faces of 16 crystals), and five elements' mean surface energies within 21% of measurement; compounds' are untested."}, "notes": ["The surface stress is rough: in our test on one face of a metal, it went from 0.8 to 1.9 N/m with the mesh and the thickness.", "The cut leaves half of one plane on each side, and a face that ends in a whole plane can have very different values.", "The slab is bare and stoichiometric. A learned potential (PET-OMat) chose its cut and starting positions, from which r²SCAN relaxed it. A reconstruction may have been missed, and no other thickness was tried."], "values": {"surface_energy_J_per_m2": 1.95, "work_function_eV": 4.14, "tensile_surface_stress_averaged_over_directions_N_per_m": 1.5, "outer_atoms_move_out_from_slab_middle_A": {"Ti": -0.06}}, "structure": {"cell": {"a": 6.651, "b": 12.793, "c": 6.757}, "sites": [["Ti", "4c", 0.1746, 0.25, 0.0033], ["Ti", "8d", 0.0142, 0.094, 0.6783], ["Ti", "8d", 0.1484, 0.6256, 0.8338], ["Ge", "4c", 0.0476, 0.25, 0.3887], ["Ge", "4c", 0.3182, 0.25, 0.6511], ["Ge", "8d", 0.1936, 0.0396, 0.037]], "relaxed_in": "r²SCAN", "starting_structure": "a calculated one from the Materials Project", "slab": {"atoms": 72, "thickness_A": 13.5, "surface_cell": {"a": 6.65, "b": 12.79, "gamma": 90.0}}}, "ground_state": {"method": "r²SCAN", "program": "dft", "energy_above_hull_meV_per_atom": 0, "magnetic_order": "none"}, "notes_on_the_results": {"notes": ["The cut breaks 28.2 Ti–Ge (2.54 to 2.80 Å), 17.6 Ti–Ti (3.15 to 3.49 Å) and 4.7 Ge–Ge (2.53 to 2.81 Å) bonds per nm², for the two new faces together.", "Another cut of this face gives 2.04 J/m²."]}, "run_times": {"this_property": ["The learned potential PET-OMat, first guess at the structure, which DFT may not use (36 atoms): 14 s on 4 vCPUs (AMD EPYC).", "The learned potential PET-OMat, screening and relaxations of candidate slabs, 4 runs (at most 112 atoms): from 44 s (1 face) to 5.4 min (12 faces) on 16 vCPUs, summing to 8.6 min.", "r²SCAN relaxation in a fixed cell, 5 runs (cell with vacuum): from 52 s (36 atoms, 36 k-points, 6 steps) to 3.7 min (72 atoms, 18 k-points, 7 steps) on 16 vCPUs (AMD EPYC), summing to 11 min.", "r²SCAN single point, 8 runs: from 39 s (36 atoms, 72 k-points, cell with vacuum) to 3.5 min (72 atoms, 45 k-points, cell with vacuum) on 16 vCPUs (AMD EPYC), summing to 14 min.", "Together these used 8.8 vCPU-hours.", "These runs were for 5 cuts of its faces together."]}}